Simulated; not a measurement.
{"formula": "HfCr4Al", "space_group": "F-43m", "property": "orbital make-up of the electronic states", "method": {"name": "r²SCAN, with Löwdin's projections of the states", "program": "our DFT code", "known_error": "In our tests on 61 crystals, our DFT code and VASP agreed within 0.05 eV on a centre and 1 point on a share nine times in ten, but another choice of orbitals often changes a share by 10 to 60% of itself, and typically moves a centre by 0.1 eV, or by 0.3 for an early metal's d and 0.7 for a metal's p."}, "notes": ["Our DFT code projects the states on free atoms' orbitals, made orthogonal by Löwdin's method, and our own script averages over energy, so counts and shares are approximate.", "A shell's centre is the mean energy of the middle 80% of its filled states, over all its element's atoms, and its marks are the means around their 10% and 90% points. Its count includes its share of the bonds, so a formally empty shell has one too.", "Energies are from the Fermi level, and states are counted down to −17 eV. A shell may have gaps between its marks, so its centre is a mean and needn't be a level. Weight in a distant band can pull a mark far out, and the centre too.", "Densities of states are of both spins, and are converged to about 5%, except beside narrow peaks and in dips. Those at the Fermi level are averaged over about 0.1 eV, so beside a steep edge they take in its tail.", "The rest of the states lies in shells that aren't named, such as most elements' outer s, or in no orbital, as between the atoms. Most metals' empty p shells aren't projected on, so their neighbours' counts and shares take in part of that weight.", "These states are calculated without spin–orbit coupling, which would split Hf 5d.", "The remaining notes are on the crystal's structure and ground state.", "r²SCAN puts the magnetic metals Cr, Fe and Co too low in energy beside many of their compounds, so one that has been made can seem unstable, most of all where that element is among its competing phases.", "r²SCAN can give a metal moments that are too large, or that the real one lacks, and can choose the wrong order."], "caution": "The crystal's structure or ground state is in some doubt; see the notes after the results.", "structure": {"cell": {"a": 7.158}, "sites": [["Hf", "4a", 0, 0, 0], ["Cr", "16e", 0.6245, 0.6245, 0.6245], ["Al", "4c", 0.25, 0.25, 0.25]], "relaxed_in": "r²SCAN", "starting_structure": "a calculated one from the Alexandria database"}, "values": {"filled_shells": {"Hf 5d": {"electrons_per_atom": 3.1, "centre_eV": -2.07, "lower_mark_eV": -4.5, "upper_mark_eV": -0.3}, "Cr 3d": {"electrons_per_atom": 5.1, "centre_eV": -2.09, "lower_mark_eV": -3.6, "upper_mark_eV": -0.6}, "Al 3p": {"electrons_per_atom": 2.5, "centre_eV": -3.04, "lower_mark_eV": -5.2, "upper_mark_eV": -0.8}}, "states_at_the_fermi_level_per_eV_per_atom": 1.05, "mean_states_per_eV_per_atom_in_ranges_from_the_fermi_level": {"−1.5 to 0 eV": 0.95, "−0.3 to 0 eV": 0.97, "0 to 0.3 eV": 0.65, "0 to 1.5 eV": 0.81}, "shares_at_the_fermi_level_percent": {"Cr 3d": 64, "Hf 5d": 18, "Al 3p": 4, "the rest": 14}, "states_at_the_fermi_level_per_eV_per_atom_of_its_element": {"Hf 5d": 1.16, "Cr 3d": 1.02, "Al 3p": 0.24}}, "ground_state": {"method": "r²SCAN", "program": "our DFT code", "energy_above_hull_meV_per_atom": 289, "magnetic_order": "antiferromagnetic"}, "notes_on_the_results": {"notes": ["Within 1.5 eV of the Fermi level the density of states, per eV and atom and averaged over about 0.1 eV, is highest (1.27) at −1.15 eV. Within 1.5 eV of the Fermi level it is lowest (0.49) at +0.25 eV.", "The remaining notes are on the crystal's structure and ground state.", "In its magnetic order, a distortion strains the crystal by up to 2.1% and shifts atoms by up to 0.09 Å, which is averaged out in the structure that is given."]}, "run_times": {"this_property": ["Our DFT code, r²SCAN single point with density of states (12 atoms, 245 k-points, 1,521-point k-mesh for the density of states, spin-polarised): 69 s on 16 vCPUs (Intel Xeon)."]}}